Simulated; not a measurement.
{"formula": "Ca2Pd2GaAl", "space_group": "Ibam", "property": "optical response and colour of a metal", "method": {"name": "r²SCAN", "program": "dft", "known_error": "In our tests on 21 metals, its reflectance near 633 nm missed the measured one by 4 percentage points in the median, but by 19 to 28 in copper, TiN and AuAl₂, and in an earlier test by 38 in VN."}, "notes": ["The spectrum is that of independent particles, without local fields or spin–orbit coupling. The free electrons' damping isn't calculated, but taken as 0.1 eV. The transitions between bands are smeared by 0.1 eV, and their lifetimes, which would smooth peaks and dips, are left out.", "A reflectance is a flat surface's at normal incidence, and the colour is that of its mirror reflection in daylight. They and ε are means over polarisations. The film is free-standing and has that mean ε, and the sunlight is AM1.5G. The sphere is far smaller than the wavelength, and a value for a range is a mean over photon energy.", "The lowest plasmon is taken as the first energy at which ε₁ rises through zero with an ε₂ under 2, or under 5 if that zero is sharp. The strongest peak of energy loss can lie far higher. Over 8 eV ε₁ often grazes zero, so the plasmon can be many eV wide, and another zero could have counted. Its energy hasn't been tested against measurement."], "values": {"unscreened_plasma_energy_of_free_electrons_eV": 5.04, "least_unscreened_plasma_energy_over_polarisations_eV": 2.59, "polarisation_of_plasmon_and_onset": "along c", "lowest_plasmon_eV": 11.33, "interband_onset_eV": null, "reflectance_percent": {"450 nm": 56, "550 nm": 69, "633 nm": 75, "650 nm": 75}, "permittivity_at_633_nm": {"ε1": -7.0, "ε2": 16}, "interband_ε2": {"0.5 eV": 74, "0.75 eV": 43, "1 eV": 25, "1.25 eV": 13, "1.5 eV": 12, "2 eV": 15, "3 eV": 5.2, "5 eV": 4.1}, "plasmonic_quality_−ε1/ε2_at_633_nm": 0.45, "colour_CIELAB": {"L*": 87, "a*": 0, "b*": 11, "C*": 11}, "sunlight_absorbed_by_an_opaque_piece_percent": 29, "daylight_through_a_10_nm_film_percent": 33, "width_of_hyperbolic_range_eV": 0.0, "absorption_of_a_small_sphere_in_water_um2_per_um3": {"400 to 700 nm": 34, "700 to 1350 nm": 2.9}, "mean_interband_ε2_from_800_to_2500_nm": 30}, "structure": {"cell": {"a": 6.062, "b": 13.903, "c": 6.089}, "sites": [["Ca", "8j", 0.2441, 0.1722, 0], ["Pd", "8j", 0.2439, 0.4019, 0], ["Ga", "4a", 0, 0, 0.25], ["Al", "4b", 0.5, 0, 0.25]], "relaxed_in": "r²SCAN", "starting_structure": "a calculated one from the Alexandria database"}, "ground_state": {"method": "r²SCAN", "program": "dft", "energy_above_hull_meV_per_atom": 82, "magnetic_order": "none"}, "notes_on_the_results": {"notes": ["The free electrons' plasma energy is 5.04 eV (5.9 along a, 2.6 along b and 5.9 along c). The plasmon is given for light polarised along c, where the crystal conducts best. That polarisation's ε₁ first rises through zero at 4.64 eV, but with an ε₂ of 3.7 that is too damped to count as a plasmon. With such a loss a zero counts only if its width is under a fifth of its energy, and this one's width is 3.55 eV. The lowest zero that is sharp, or has little loss, is the plasmon at 11.33 eV.", "Up to 8 eV, the mean ε₂ of the transitions between bands has a local peak of 15 at 2.0 eV. For light polarised along c, the ε₂ of the transitions between bands is already over 1 at 0.3 eV, the lowest energy that is looked at, so no onset is given. A clear window, in which it stays under 1 just above the plasmon, is looked for only where the plasmon lies under 5 eV.", "At 633 nm, by axis, ε is −12 + 4.9i along a, 2.7 + 37i along b and −12 + 4.8i along c. Depending on the polarisation, it reflects 81% along a, 62% along b and 82% along c, a contrast of 20 points.", "Between 0.5 and 5 eV, a small sphere of it in water absorbs with its most prominent peak at 3.97 eV, where its cross-section for each volume is 89 μm² per μm³ and ε is −1.5 + 3.4i for the polarisation that absorbs most. The sphere's plasmon needs ε₁ near −3.5 and a small ε₂.", "From 0.44 eV to 1.98 eV, ε₁ is negative for one polarisation and positive for another, and that is the widest of several such stretches. But to count as hyperbolic it has to be larger in size than ε₂ in both, and no such range is 0.05 eV wide. Within that stretch it comes nearest at 1.32 eV, where ε is −34 + 10i along a, 15 + 18i along b and −35 + 11i along c."]}, "run_times": {"this_property": ["r²SCAN single point with independent-particle optics (12 atoms, 245 k-points, 187 bands, k·p interpolation between the k-points): 5.3 min on 4 vCPUs (Intel Xeon)."]}}